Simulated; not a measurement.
{"formula": "EuRu2Si2", "space_group": "I4/mmm", "property": "Mössbauer parameters", "of": {"nucleus": "99Ru"}, "method": {"name": "r²SCAN", "program": "dft", "known_error": "In our tests its isomer shifts missed 11 measured ones by 0.06 mm/s on average, of a range of 1.9."}, "notes": ["The parameters are for atoms at rest. Velocities are for the γ ray of 89.4 keV. The coupling is eQVzz, for the excited level's tabulated quadrupole moment Q of +231 mb (Stone, IAEA, INDC(NDS)-0833, 2021).", "The hyperfine field rests on the calculated magnetic order, leaves out its orbital and dipolar parts, which can be as large, and isn't given as a value. In our tests on two oxides, with parallel spins, it was 0.9 and 2.9 times the measured one.", "The isomer shift is against Ru metal, from the density at the nucleus by a straight line that is fitted to the measured shifts of 11 sites. Four of those are complex ions, which we calculated in salts of our own choice. We haven't compared this nucleus's calculated couplings with measured ones.", "Spin–orbit coupling is left out, which can move the gradients at and beside Eu. In our tests it moved some heavy elements' by next to nothing, and Bi's in Bi₂Se₃ by over half.", "The gradients are those of the magnetic state, whose order, uneven filling of the orbitals or slight distortion can give a site a gradient or an asymmetry that the structure's symmetry forbids.", "The remaining notes are on the crystal's structure and ground state.", "r²SCAN puts Eu's filled 4f levels too high, which narrows the gap of a compound of divalent Eu or closes it, and its volume can be 5% too small. It also binds trivalent Eu too weakly, by about 0.6 eV for each Eu atom beyond its usual error, in our test against measurement.", "r²SCAN can choose the wrong magnetic order in a metal."], "values": {"sites": {"Ru": {"isomer_shift_mm_per_s": -0.29, "quadrupole_coupling_mm_per_s": 0.62, "Vzz_1e21_V_per_m2": 7.96, "asymmetry": 0, "Vzz_axis": "along c", "contact_hyperfine_field_T": null}}}, "structure": {"cell": {"a": 4.206, "c": 9.829}, "sites": [["Eu", "2a", 0, 0, 0], ["Ru", "4d", 0, 0.5, 0.25], ["Si", "4e", 0, 0, 0.3604]], "relaxed_in": "r²SCAN", "starting_structure": "a calculated one from the Materials Project"}, "ground_state": {"method": "r²SCAN", "program": "dft", "energy_above_hull_meV_per_atom": 0, "magnetic_order": "ferromagnetic"}, "notes_on_the_results": {"notes": ["At Ru the calculation gives a contact hyperfine field of −4.0 T, counted as positive along the crystal's net spin moment.", "By Löwdin's projections, Ru's d orbitals hold 7.54 electrons, and dxy + dx²−y² − (dxz + dyz)/2 − dz² is −0.20, with z along the axis of Vzz. These counts move charge from anions to cations, so they compare only between sites with like neighbours, and to about 0.03 electron. A positive imbalance makes Vzz more positive, but uneven p orbitals, which aren't counted, often outweigh it."]}, "run_times": {"this_property": ["r²SCAN single point with electric field gradients (5 atoms, 4,800 k-points, spin-polarised): 38 s on 16 vCPUs (AMD EPYC).", "r²SCAN single point with electric field gradients (5 atoms, 2,025 k-points, spin-polarised): 55 s on 4 vCPUs (AMD EPYC).", "r²SCAN single point (5 atoms, 1,125 k-points, spin-polarised): 27 s on 4 vCPUs (AMD EPYC).", "Together these used 16 vCPU-minutes."]}}